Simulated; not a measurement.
{"material": "amorphous Sb₁₉Ga₁₅Se₃₇Te₂₉", "family": "chalcogenide glasses", "design": {"Ge": 0, "As": 0, "Sb": 19, "Si": 0, "Ga": 15, "chalcogens": {"Se": 56, "Te": 44}}, "nominal_atomic_percent": {"Sb": 19, "Ga": 15, "Se": 36.96, "Te": 29.04}, "method": "One small cell of this glass, which a learned potential quenched from the melt. r²SCAN-D3 in the DFT code relaxed the atoms without spin, in a cell whose volume the potential had set, and HSE06 was run on the result. A gap lies between a cell's highest filled and lowest empty levels at Γ. The gap without tail states leaves about four orbitals per hundred atoms out of each band. The formation energy is from the elements' crystals, with no correction. The quench is many orders of magnitude faster than any real melt's, and the glass has no hydrogen or pores, so a deposited film may be denser or lighter. This composition may crystallise or unmix when it is really melted. In tests r²SCAN-D3 lowered the potential's resting cells by 20 to 75 meV/atom, so the potential's structures are approximate. No glass with Sb and without Ge was compared with measurements. In such selenides this potential has given Sb four Se at 2.72 Å, where measured Ge–Ga–Sb–Se glasses have three at 2.58 Å, so this network may be its artefact.", "check_against_measurements": "None of these values has been checked against measurements.", "atoms_in_the_cell": {"Ga": 11, "Sb": 15, "Se": 29, "Te": 23}, "shows_crystalline_order": false, "formation_energy_ev_per_atom": -0.236, "relaxation": {"converged": true, "steps": 25, "energy_change_ev": -4.752, "largest_force_left_ev_per_angstrom": 0.05}, "structure_from_the_learned_potential": {"cubic_cell_side_angstrom": 13.467, "positions_angstrom": {"Ga": [[1.726, 8.199, 13.399], [9.933, 5.593, 11.334], [1.899, 5.482, 2.346], [2.767, 4.987, 12.242], [7.029, 13.439, 2.359], [9.54, 6.927, 1.591], [4.475, 2.088, 0.63], [13.222, 7.13, 10.515], [8.69, 2.831, 0.475], [6.392, 3.728, 11.246], [2.538, 9.111, 3.38]], "Sb": [[0.412, 11.382, 5.074], [8.941, 2.514, 8.332], [3.842, 8.964, 10.219], [4.943, 2.512, 7.448], [6.291, 3.081, 3.961], [6.336, 9.696, 3.51], [10.593, 13.377, 1.121], [3.861, 8.315, 6.651], [2.719, 1.176, 10.29], [10.699, 12.082, 7.162], [9.398, 11.382, 10.492], [1.339, 12.795, 12.97], [12.078, 5.134, 7.571], [1.53, 2.402, 5.543], [12.096, 9.668, 1.289]], "Se": [[2.542, 3.622, 0.815], [0.925, 9.079, 11.306], [7.759, 11.829, 3.971], [12.171, 11.784, 13.035], [4.775, 0.882, 2.736], [9.727, 6.624, 7.514], [0.29, 6.654, 1.004], [13.086, 11.195, 7.527], [3.234, 10.387, 8.055], [7.107, 1.741, 10.144], [10.977, 7.698, 11.167], [10.565, 0.002, 9.39], [6.488, 9.25, 10.042], [9.682, 1.212, 12.506], [12.604, 1.127, 5.881], [9.753, 9.98, 8.358], [3.911, 6.814, 8.799], [0.765, 8.802, 4.94], [13.338, 7.366, 8.129], [4.078, 3.918, 10.518], [7.36, 6.387, 2.404], [1.694, 12.197, 10.379], [4.187, 3.991, 5.417], [8.683, 1.794, 2.682], [7.564, 5.802, 10.786], [0.607, 5.008, 11.179], [6.374, 3.595, 0.203], [4.072, 0.353, 12.469], [1.85, 10.154, 1.321]], "Te": [[1.237, 3.553, 8.059], [10.807, 2.889, 5.712], [4.02, 11.037, 4.351], [3.227, 0.315, 6.922], [7.956, 5.363, 4.698], [0.3, 4.729, 4.244], [0.413, 1.729, 11.803], [10.153, 8.928, 5.098], [1.137, 0.341, 2.464], [6.67, 11.771, 9.752], [11.394, 7.124, 3.475], [12.49, 1.899, 1.852], [11.312, 11.202, 3.656], [7.035, 1.275, 6.029], [6.606, 8.719, 6.317], [7.212, 12.46, 13.422], [10.528, 4.772, 0.351], [11.125, 3.682, 9.955], [9.404, 9.292, 0.545], [3.902, 6.905, 3.163], [7.675, 5.172, 7.894], [5.711, 10.255, 0.491], [4.084, 7.144, 12.906]]}}, "structure_relaxed_by_dft": {"cubic_cell_side_angstrom": 13.467, "positions_angstrom": {"Ga": [[1.551, 8.245, 13.256], [9.898, 5.626, 11.248], [1.692, 5.389, 2.112], [2.712, 5.001, 12.222], [6.882, 0.066, 2.297], [9.34, 6.867, 1.93], [4.36, 2.063, 0.605], [13.261, 7.079, 10.375], [8.472, 2.833, 0.618], [6.405, 3.814, 11.261], [2.532, 9.074, 3.135]], "Sb": [[0.584, 11.146, 4.808], [9.397, 2.254, 8.135], [3.811, 8.765, 9.926], [5.507, 2.658, 8.058], [6.267, 3.1, 4.098], [6.441, 9.878, 3.096], [10.269, 13.248, 1.044], [3.95, 8.326, 6.339], [2.345, 1.439, 10.428], [10.713, 11.78, 7.267], [9.322, 11.663, 10.628], [1.031, 12.815, 13.039], [11.821, 5.355, 7.334], [2.398, 2.909, 5.316], [11.801, 9.469, 1.21]], "Se": [[2.37, 3.506, 0.658], [1.098, 9.014, 11.036], [7.717, 11.932, 3.855], [11.816, 11.65, 13.037], [4.662, 0.965, 2.729], [9.746, 6.955, 7.71], [0.152, 6.556, 0.736], [13.254, 11.379, 7.282], [3.24, 10.266, 7.902], [7.072, 1.798, 10.063], [11.164, 7.616, 11.42], [10.722, 0.055, 9.299], [6.764, 9.219, 9.157], [9.355, 1.226, 12.52], [13.447, 1.29, 7.24], [10.512, 9.969, 9.117], [3.852, 6.699, 8.481], [0.891, 8.571, 4.823], [13.299, 7.298, 7.977], [4.155, 4.046, 10.551], [7.459, 6.258, 3.323], [1.098, 12.584, 10.397], [4.457, 4.545, 5.451], [8.627, 1.743, 2.741], [7.588, 5.804, 10.587], [0.692, 4.945, 10.985], [6.235, 3.655, 0.225], [3.792, 0.387, 12.429], [1.607, 10.148, 1.215]], "Te": [[1.135, 3.568, 7.777], [11.301, 1.76, 5.912], [4.001, 10.878, 4.342], [3.751, 0.519, 8.148], [8.71, 4.641, 4.847], [0.505, 4.666, 4.227], [13.041, 1.639, 12.385], [10.193, 9.102, 4.997], [0.698, 0.345, 2.796], [6.715, 11.784, 9.438], [11.432, 7.129, 3.51], [12.333, 1.95, 1.604], [11.385, 11.228, 3.568], [6.89, 1.132, 6.096], [6.769, 8.853, 6.643], [7.188, 12.588, 13.363], [10.139, 4.812, 0.349], [11.282, 3.807, 9.78], [8.97, 9.17, 0.778], [3.936, 6.823, 2.482], [7.905, 5.223, 7.502], [5.393, 10.56, 0.557], [4.044, 7.211, 13.16]]}}, "run_times": ["a learned potential's quench at 0.5 K/ps in LAMMPS, 4 melts to a run, 4 runs (399 to 400 atoms): 4,772 to 7,339 s each on 4 vCPUs (AMD EPYC).", "a learned potential's quench of 6 small cells in LAMMPS (82 atoms): 211 s on 4 vCPUs (Intel Xeon).", "r²SCAN-D3 relaxation, 6 runs (78 to 82 atoms): 267 to 530 s each on 16 vCPUs (AMD EPYC, Intel Xeon).", "r²SCAN-D3 single point, 6 runs (78 to 82 atoms): 10 to 25 s each on 16 vCPUs (AMD EPYC, Intel Xeon).", "HSE06 single point, 6 runs (78 to 82 atoms): 27 to 54 s each on 16 vCPUs (AMD EPYC, Intel Xeon)."]}